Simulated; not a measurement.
{"formula": "Fe3GaN", "space_group": "R-3m", "property": "electric field gradients and quadrupole couplings", "method": {"name": "r²SCAN", "program": "dft", "known_error": "In our tests on 74 crystals, none a known magnet or with a U, 83 quadrupole couplings lay typically 10% from the measured ones, but small ones can be far off, and in four salts with nearly degenerate d orbitals Fe's Mössbauer splittings were mostly 1.6 to 3 times too large."}, "notes": ["The gradients are for atoms at rest. Vzz is the tensor's principal value of largest size. A coupling is the size of eQVzz/h, for the isotope's tabulated quadrupole moment Q (Stone, IAEA, INDC(NDS)-0833, 2021).", "The gradients are those of the magnetic state, whose order, uneven filling of the orbitals or slight distortion can give a site a gradient or an asymmetry that the structure's symmetry forbids. Where it makes a site's atoms differ, the largest is given. An NQR line leaves out the hyperfine field of that order, which would split it.", "The remaining notes are on the crystal's structure and ground state.", "r²SCAN can give a metal moments that are too large, or that the real one lacks, and can choose the wrong order.", "r²SCAN puts the magnetic metals Cr, Fe and Co too low in energy beside many of their compounds, so this crystal's energy above the hull may be too high."], "caution": "Some of these results are doubtful; see the notes after them.", "values": {"sites": {"Fe": {"Vzz_1e21_V_per_m2": 3.86, "asymmetry": 0.94}, "Ga": {"Vzz_1e21_V_per_m2": 1.08, "asymmetry": 0.0, "Vzz_axis": "along c", "isotope": "69Ga", "quadrupole_coupling_size_MHz": 4.47, "highest_NQR_line_MHz": 2.23}, "N": {"Vzz_1e21_V_per_m2": 0.96, "asymmetry": 0.0, "isotope": "14N", "quadrupole_coupling_size_MHz": 0.477, "highest_NQR_line_MHz": 0.357}}}, "structure": {"cell": {"a": 5.311, "c": 6.841}, "sites": [["Fe", "9d", 0.5, 0, 0.5], ["Ga", "3b", 0, 0, 0.5], ["N", "3a", 0, 0, 0]], "relaxed_in": "r²SCAN", "starting_structure": "a calculated one from the Materials Project"}, "ground_state": {"method": "r²SCAN", "program": "dft", "energy_above_hull_meV_per_atom": 175, "magnetic_order": "antiferromagnetic"}, "notes_on_the_results": {"notes": ["By Löwdin's projections, Ga's p orbital along the axis of Vzz holds 0.92 electrons, and the two across it 0.91 each on average. These counts move charge from anions to cations, so they compare only between sites with like neighbours, and to about 0.03 electron. In our tests an imbalance of under 0.2 electron followed the gradient poorly.", "At Fe and N, a coarser mesh of k-points may change the gradient by up to a quarter, or by 0.04 × 10²¹ V/m² where it is small.", "Where the asymmetry is near 1, Vzz's sign and axis say little.", "The remaining notes are on the crystal's structure and ground state.", "The crystal's relaxation began in space group Pm-3m with 5 atoms in the primitive cell, and didn't keep that symmetry.", "Against the structure on which the magnetic orders were first compared, the lowest one's relaxation strains the crystal by up to 4.2%.", "The ground state's bands, in r²SCAN, touch or overlap only slightly, and that functional can close a real gap."]}, "run_times": {"this_property": ["r²SCAN single point with electric field gradients, 2 runs (10 atoms, spin-polarised): 48 s (12×12×12 k-mesh) and 85 s (3,584 k-points) on 16 vCPUs (AMD EPYC).", "r²SCAN single point (10 atoms, 9×9×9 k-mesh, spin-polarised): 27 s on 16 vCPUs (AMD EPYC).", "Together these used 43 vCPU-minutes."]}}